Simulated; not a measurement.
{"formula": "Zn2V3O8", "space_group": "C2/m", "property": "magnetic ground state among collinear orders", "method": {"name": "r²SCAN+U (U = 1 eV on V)", "program": "dft", "known_error": "On oxides and halides with a U in our tests, it told rightly whether a magnet has a net moment or is an antiferromagnet in 158 of 184, missed measured ordered moments by 0.3 μB on average, and gave an order to 10 of 11 that really have none. Its competing phases and elements may have used one too. Put on one zero, their energies agreed within 0.13 meV per atom in nine of ten, but about one magnetic run in fifty ended in another state."}, "notes": ["The moments are spins alone, and a site's is that within a sphere whose radius is about 0.4 of its atom's shortest bond.", "A label such as V1 counts that element's sites, in the structure's order.", "A U can give moments to a compound with one d electron that really has none, as it does the metal SrVO₃, and VO₂, whose ions really pair."], "caution": "Some of these results are doubtful; see the notes after them.", "values": {"magnetic_order": "antiferromagnetic", "kind_of_order_is_decided_in_this_method": true, "net_moment_μB_per_formula_unit": 0.0, "site_moments_μB": {"V1": [0.8, -0.8], "V2": [0.77, -0.77], "O1": [0.04, -0.04]}, "list_of_orders": [{"order": "the ground state's order (spins opposed in all of the V2–V2 pairs at 2.79 Å, none of the V1–V2 pairs at 2.90 Å, 1/4 of the V2–V2 pairs at 4.90 Å and none of the V1–V1 pairs at 4.90 Å)", "energy_meV_per_magnetic_atom": -1.2}, {"order": "parallel spins", "energy_meV_per_magnetic_atom": 0}, {"order": "spins opposed in none of the V2–V2 pairs at 2.79 Å, none of the V1–V2 pairs at 2.90 Å, half of the V2–V2 pairs at 4.90 Å and none of the V1–V1 pairs at 4.90 Å", "energy_meV_per_magnetic_atom": 0.4}]}, "structure": {"cell": {"a": 9.859, "b": 5.848, "c": 4.905, "beta": 102.15}, "sites": [["Zn", "4i", 0.2892, 0, 0.9081], ["V", "2a", 0, 0, 0], ["V", "4h", 0, 0.2655, 0.5], ["O", "4i", 0.0997, 0, 0.356], ["O", "4i", 0.3948, 0, 0.6152], ["O", "8j", 0.1189, 0.2281, 0.8552]], "relaxed_in": "r²SCAN+U (U = 1 eV on V)", "starting_structure": "a calculated one from the Alexandria database"}, "ground_state": {"method": "r²SCAN+U", "program": "dft", "energy_above_hull_meV_per_atom": 46}, "notes_on_the_results": {"notes": ["By their coarse meshes of k-points, the list's energies can be several meV off.", "Another structure of this formula, one from the Materials Project in space group P31c, lies 18 meV per atom below the crystal.", "Spins are opposed in all of the V2–V2 pairs at 2.74 Å and in none of the V1–V2 pairs at 2.90 Å. The spins form (110) layers 1.3 to 2.3 Å apart, three up and three down.", "This is the lowest state found from 14 collinear starts. The list's distances and energies, per V, are from rougher runs with fewer k-points, on the structure relaxed from parallel spins. With the two compared states relaxed and with the full k-points, this state lies 6.3 meV per V below parallel spins. The list leaves out further states, from +2.3 up.", "The electrons with a U may settle in several states, and this is the lowest that a search found in this cell."]}}